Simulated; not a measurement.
{"formula": "MgVF5", "space_group": "C2/c", "property": "refractive index and optical absorption", "method": {"name": "r²SCAN+U by independent particles, moved to HSE06's gap, without excitons, local fields, phonons or spin–orbit coupling", "program": "dft", "known_error": "We have no test on magnets, and in our tests on 54 other crystals with direct gaps over 1.2 eV, it missed the refractive index measured below the gap by 3% on average."}, "notes": ["In a magnet one shift for all transitions is crude, and those within an ion's own shell, which colour many such crystals, are missing.", "The onsets share the error of HSE06's gap. In our tests on 44 magnetic insulators of 3d metals, HSE06 missed the measured gap, mostly an edge of absorption, by 0.7 eV on average, and was usually too wide.", "Coordinates of k are in the reciprocal axes of the conventional cell.", "The remaining notes are on the crystal's structure and ground state.", "In our tests on five chlorides and bromides, the gap in r²SCAN with a U was up to 1.5 eV too narrow. We have tested no fluoride, whose gap may be several eV too narrow.", "r²SCAN+U can choose the wrong magnetic order, or give one to a crystal that really has none."], "caution": "Some of these results are doubtful; see the notes after them.", "structure": {"cell": {"a": 8.49, "b": 6.101, "c": 7.415, "beta": 116.45}, "sites": [["Mg", "4e", 0, 0.4689, 0.25], ["V", "4a", 0, 0, 0], ["F", "4e", 0, 0.1285, 0.25], ["F", "8f", 0.021, 0.3039, 0.9511], ["F", "8f", 0.2474, 0.035, 0.6355]], "relaxed_in": "r²SCAN+U (U = 1 eV on V)", "starting_structure": "a calculated one from the Materials Project"}, "values": {"refractive_index_at_long_wavelengths": 1.47, "electronic_permittivity": 2.16, "refractive_index_at_589_nm": 1.48, "refractive_index_at_589_nm_by_polarisation": {"along c": 1.44, "perpendicular to the bc plane": 1.5, "along b": 1.5}, "birefringence_at_long_wavelengths": 0.056, "birefringence_at_589_nm": 0.06, "abbe_number": 67, "onset_of_direct_absorption_at_1_per_μm_eV": 5.91, "onset_above_band_gap_eV": 2.19, "onset_of_direct_absorption_at_10_per_μm_eV": 7.13, "direct_absorption_at_589_nm_per_μm": 0, "efficiency_of_an_ideal_solar_cell_0.5_μm_thick_by_direct_absorption_percent": 0.1}, "ground_state": {"method": "r²SCAN+U", "program": "dft", "energy_above_hull_meV_per_atom": 36, "magnetic_order": "antiferromagnetic"}, "notes_on_the_results": {"notes": ["Every transition is moved up by 1.78 eV, which makes the least direct gap 3.72 eV, as in HSE06. That is also its band gap.", "The transition across r²SCAN+U's least direct gap, at the zone-boundary point k = (0.5, 0.5, 0), is forbidden or nearly so: its Kane energy 2|p|²/m is under 0.01 eV. No transition at that point up to 3.0 eV higher has a mean Kane energy of 1 eV.", "Direct absorption that is under 1 per μm, but can still matter in a thick piece, begins at the least direct gap of 3.72 eV.", "Some polarisation reaches 1 per μm at 5.03 eV, but from 5.07 to 5.86 eV none does, and only at 7.02 eV do they all. The first polarisation lies at 52° from c and the last along c, 50° apart. In between, the strongest absorption falls back to 0.00 per μm, at 5.46 eV.", "Up to 11 eV, the mean ε₂, smoothed by 0.1 eV, has peaks of 0.14 at 6.4 eV, 1.1 at 7.3 eV, 0.79 at 8.6 eV and 1.9 at 10.0 eV.", "A weaker band lies below the main absorption, and the onset at 1 per μm may be either's."]}, "run_times": {"this_property": ["HSE06 single point with band energies (14 atoms, 48 k-points, bands at 4 k-points, spin-polarised): 52 s on 16 vCPUs (Intel Xeon 6975P-C).", "r²SCAN+U single point with independent-particle optics (14 atoms, 245 k-points, 108 bands, k·p interpolation between the k-points, spin-polarised): 53 s on 16 vCPUs (AMD EPYC).", "r²SCAN+U single point with independent-particle optics (14 atoms, 245 k-points, 1 k-point for the optics, 30 empty bands, spin-polarised): 54 s on 16 vCPUs (AMD EPYC).", "Together these used 42 vCPU-minutes."]}}